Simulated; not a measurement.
{"formula": "CaIn2As2O7", "space_group": "R32", "property": "point defect", "of": {"defect": "As vacancy"}, "method": {"name": "r²SCAN supercell at one k-point, searched from several starting structures in PBEsol, corrected for its size, and set against HSE06's band edges", "program": "VASP 6.6.1, with our DFT code for the band edges and the permittivity, and pydefect 0.10.1 for the correction"}, "notes": ["The remaining notes are on the crystal's structure and ground state.", "The gap in r²SCAN is typically 20 to 30% too narrow, by our tests."], "caution": "Some of these results are doubtful; see the notes after them.", "values": {"stable_charges": null, "transition_levels": null, "formation_energy_with_fermi_level_at_valence_band_top_eV": null, "formation_energy_with_fermi_level_in_mid_gap_eV": null}, "structure": {"cell": {"a": 5.402, "c": 24.955}, "sites": [["Ca", "3a", 0, 0, 0], ["In", "6c", 0, 0, 0.4215], ["As", "6c", 0, 0, 0.2394], ["O", "3b", 0, 0, 0.5], ["O", "18f", -0.0022, 0.2864, 0.2748]], "relaxed_in": "r²SCAN", "starting_structure": "a guess, made by putting other elements into a known structure and scaling its cell"}, "ground_state": {"method": "r²SCAN", "program": "our DFT code", "energy_above_hull_meV_per_atom": 154, "magnetic_order": "none"}, "notes_on_the_results": {"notes": ["By its imaginary polar vibration the perfect crystal would distort at 0 K, and these numbers are for the undistorted form.", "Charges from +1 to −3 were calculated, in a supercell of 48 atoms whose images lie 10.4 Å apart. There, at one mean-value k-point, away from Γ, VASP relaxed seven defect structures with PBEsol, and then, with r²SCAN, the best at each charge that the defect held. A relaxation stops, often at its first step in the second functional, once it is predicted to gain under 4 meV more in the first or 8 meV in the second, and that gain is counted. One that runs out of steps may have up to 50 meV left. The size correction (after Kumagai and Oba) uses a static permittivity taken as 6 to 72 by axis. In our DFT code's perturbation theory with r²SCAN a polar vibration is imaginary, at 51i cm⁻¹, so the crystal has no static permittivity of its own, and that vibration is taken as real and very soft.", "The band edges are HSE06's, by our DFT code, 4.2 eV apart. Aligned by the mean electrostatic potential, HSE06's valence-band top lies 0.59 eV below r²SCAN's, and its conduction-band bottom 0.35 eV above r²SCAN's, whose gap is 3.24 eV with the supercell's settings. Unless it is said below, a deep level stays put while those edges move, so its depth changes by that edge's shift.", "The defect's levels aren't settled, since at a charge of −1 and −3 the whole cell rearranged. Started from the same rearrangement, the perfect supercell falls by 1.37 eV in PBEsol, so at the search's rough settings the crystal itself isn't stable.", "These further numbers aren't settled. States at a charge of −1 and −3 aren't counted, since the whole cell rearranged. If they are counted, then by r²SCAN's own states, at −1 and −3, (−1/−3) lies 1.60 eV above the valence-band top. A rearranged cell's energy may include the 1.37 eV that the perfect supercell gains too. The formation energy in mid-gap is then 1.03 eV, under the conditions of growth that favour the defect most."], "on_the_method": {"known_error": "This sort of defect wasn't checked systematically, but donors' levels deeper than 0.1 eV were 0.4 eV from measured ones on average, and anion vacancies' 0.6 eV; formation energies were 0.5 eV off for Schottky and Frenkel pairs, nearly all in halides, and a like calculation of neutral oxygen vacancies was 0.8 eV off."}}, "run_times": {"this_property": ["Our DFT code, r²SCAN single point (12 atoms, 49 k-points): 5 s on 4 vCPUs (AMD EPYC).", "Our DFT code, HSE06 single point with band energies (12 atoms, 36 k-points, bands at 2 k-points): 35 s on 16 vCPUs (AMD EPYC).", "Our DFT code, r²SCAN single point with band energies (12 atoms, 108 k-points, bands at 4 k-points): 8 s on 4 vCPUs (AMD EPYC).", "Our DFT code, r²SCAN DFPT Γ-point phonons, permittivity and Born charges with their ground state (12 atoms, 49 k-points, further k-points of its own for the field's response): 21 s on 16 vCPUs (AMD EPYC).", "pydefect, finite-size charge corrections, 10 runs: 2 to 4 s each on 4 vCPUs (AMD EPYC), summing to 27 s.", "Its runs, timed or not, include those on the perfect crystal, and any on an element, but not those behind its hull of competing phases."]}}